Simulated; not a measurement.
{"material": "amorphous SiO₂/largely crystalline HfO₂ with an oxide layer of 75% Be and 25% Sc", "family": "dipole layers between amorphous silica and largely crystalline hafnia", "design": {"dopant": "Sc", "codopant": "Be", "share": 75}, "added_cations_1e14_per_cm2": {"Be": 5.44, "Sc": 1.81}, "method": "Learned potentials made this structure. NEP89 quenched the two films, and PET-MAD relaxed them, and then, with every mass set to 25 u, melted the middle of the stack at 5000 K, held it at 3200 K for 4.5 ps, cooled it to 1400 K in 9 ps and then to 100 K, and relaxed it. r²SCAN at 500 eV (PAW, Γ point, dipole correction) then relaxed it for up to 12 steps, towards 0.12 eV/Å. Atoms tagged 0 stayed where the potentials put them, and those tagged 2 moved as one body. The undoped stacks' and crystalline oxides' values were calculated beforehand in the DFT code, with the same PAW files. A threshold shift is the vacuum step of a blank, which is the same stack with a layer of HfO₂, less this stack's.", "check_against_measurements": "This method missed its check: for six elements, differences between mean shifts were 0.32 V off, where 0.25 was allowed and predicting no change gives 0.44. That supports a large change's direction, and not its size. The other quantities are unchecked. No measured shift was compared for Be. Measured with Sc alone, in other stacks: −0.05 V for a whole film of its oxide, with fixed charge taken out (Adachi et al., ECS Transactions 11(4), 157, 2007).", "limits": "There is no silicon channel, gate metal or fixed charge, and the layer was put at the interface by hand. The potentials have no explicit long-range electrostatics. PET-MAD's energies favour large dipoles more than r²SCAN's do, so it probably exaggerates differences between layers. The slab's free faces can set its gap. The melt's height is fixed by an assumed volume for each oxide, which the added thickness mostly repeats.", "note": "This is one small glass. Its step scatters from glass to glass by 0.6 to 1.2 V, depending on the layer, so only the mean of many is a prediction. A state's shares are as the DFT code divides it among the atoms, and another division would give other shares.", "zero_of_the_shifts": "The blank only adds HfO₂ to HfO₂, which should shift nothing, yet its vacuum step lies 0.26 ± 0.05 V from that of the stack with no layer, for an unknown cause. So the zero of these shifts is unsure by about that much, and those from the blank were mostly more negative than the measured ones.", "threshold_shift_of_all_cells_V": {"mean": 0.051, "standard_error": 0.065, "cells": 128, "mean_from_the_stack_with_no_layer": 0.316}, "r2SCAN": {"vacuum_step_hafnia_less_silica_eV": -2.349, "slab_gap_eV": 3.648, "highest_filled_state_shares": {"Si": 0.02, "O": 0.94, "Hf": 0.0, "Be": 0.02, "Sc": 0.02}, "lowest_empty_state_shares": {"Si": 0.0, "O": 0.38, "Hf": 0.61, "Be": 0.0, "Sc": 0.0}, "threshold_shift_V": 0.87, "largest_force_left_eV_per_angstrom": 0.141, "dopants": {"Be": {"effective_coordination_number": 3.14, "oxygen_bond_angstrom": 1.567, "share_of_its_oxygens_on_Si": 0.42, "share_of_its_oxygens_on_Hf": 0.58}, "Sc": {"effective_coordination_number": 4.47, "oxygen_bond_angstrom": 2.083, "share_of_its_oxygens_on_Si": 0.5, "share_of_its_oxygens_on_Hf": 0.5}}, "Si_O_Si_bridges": 41, "oxygens_on_one_Si": 14, "O_O_bonds": 0}, "structure_from_the_learned_potentials": {"cell_angstrom": [10.5, 10.5, 28.0], "elements": "Si O Si O O O O O O Si O O Si O O O Si O O O Si O O O Si O O O O O Si O Si Si Si Si Si Si O O O O O Si Si O O O Si O O Si O Si Si O O Si O Si O O O O Si O O O O O Si O O Hf O O O O O O O O Hf Hf O Hf O O Hf O O O O O O O O O Hf Hf Hf Hf Hf Hf Hf O Hf O O O O O Hf Hf Hf Hf O O O Hf O O O Hf O O O Hf O O O O O Hf Hf O O O O Hf O Hf O O O O Be Be Sc O Be Be O Be O Be O O O O Sc", "tags": "00101001100001000111111100000101000011100011011011010110011001000110111021122122111211212121211222121211122111121121221122221122221212211212122111111111111111111", "positions_angstrom": [[4.132, 8.754, 5.966], [2.688, 8.373, 5.264], [9.901, 6.112, 15.451], [7.721, 10.191, 6.327], [7.974, 8.828, 12.203], [3.812, 10.216, 6.574], [1.936, 1.716, 6.085], [3.972, 3.007, 10.176], [3.929, 8.756, 12.244], [5.612, 3.394, 6.678], [0.353, 2.418, 8.174], [10.269, 0.332, 6.68], [8.254, 7.881, 8.502], [9.214, 2.909, 10.335], [8.756, 3.938, 7.937], [3.432, 5.638, 8.384], [9.342, 2.672, 8.768], [1.593, 2.35, 10.537], [4.54, 6.21, 12.046], [6.344, 1.862, 10.196], [4.452, 7.617, 11.229], [5.994, 4.367, 10.909], [8.235, 3.763, 12.695], [1.349, 6.416, 10.013], [0.407, 1.832, 6.636], [3.043, 1.366, 8.354], [9.001, 9.326, 8.484], [4.945, 4.82, 6.255], [0.233, 7.231, 5.586], [8.031, 1.234, 12.09], [9.237, 6.753, 6.024], [3.554, 7.738, 9.905], [8.638, 3.799, 6.31], [2.546, 6.866, 9.009], [3.883, 5.871, 6.829], [1.753, 7.31, 6.112], [0.792, 6.148, 11.544], [8.99, 2.577, 11.899], [3.36, 0.425, 10.719], [9.83, 2.774, 5.809], [2.514, 5.866, 5.934], [5.71, 3.415, 8.282], [10.499, 2.489, 12.532], [2.812, 1.608, 14.107], [7.04, 8.724, 6.108], [5.847, 4.528, 13.736], [1.199, 7.408, 12.52], [8.46, 1.379, 8.29], [5.548, 3.185, 9.872], [0.303, 7.503, 15.312], [4.424, 7.41, 6.854], [7.405, 7.628, 11.345], [5.634, 8.903, 5.304], [5.847, 5.246, 12.263], [1.416, 3.113, 11.971], [9.16, 6.843, 7.647], [8.917, 5.226, 5.596], [2.971, 1.785, 9.905], [8.182, 7.31, 9.976], [3.354, 1.25, 6.786], [6.888, 8.104, 7.63], [9.73, 5.892, 11.683], [7.098, 3.296, 6.013], [4.581, 2.198, 6.274], [8.854, 0.055, 7.44], [2.813, 0.095, 13.329], [8.948, 5.475, 14.297], [1.863, 7.658, 7.731], [7.212, 6.228, 12.247], [5.937, 8.018, 10.786], [3.969, 10.36, 12.085], [8.114, 7.74, 5.361], [9.255, 1.511, 22.682], [7.68, 10.248, 13.583], [8.052, 4.992, 19.124], [6.446, 1.508, 22.732], [9.256, 5.013, 22.679], [8.052, 8.487, 19.094], [1.516, 3.26, 20.92], [4.011, 8.509, 22.683], [3.043, 8.286, 15.28], [7.413, 1.568, 14.769], [1.753, 1.419, 17.067], [0.05, 10.258, 22.308], [10.398, 8.253, 18.087], [4.466, 3.453, 18.592], [4.006, 1.516, 22.677], [5.384, 5.173, 18.429], [7.883, 1.51, 21.209], [6.168, 9.311, 14.462], [4.047, 6.759, 20.723], [3.141, 10.247, 17.009], [9.262, 8.512, 22.682], [5.504, 1.74, 18.514], [0.576, 5.043, 15.816], [4.003, 5.013, 22.683], [6.445, 5.009, 22.733], [4.041, 3.267, 20.723], [6.962, 1.654, 16.759], [5.3, 6.76, 22.308], [4.52, 9.89, 15.291], [2.634, 5.011, 21.207], [9.223, 3.43, 18.522], [9.084, 6.715, 18.552], [4.177, 6.672, 18.629], [6.766, 3.26, 20.919], [0.053, 6.76, 22.304], [8.695, 0.103, 16.671], [5.71, 10.438, 16.827], [8.298, 1.499, 18.934], [0.042, 5.205, 18.584], [9.292, 3.259, 20.725], [1.604, 8.623, 17.089], [1.595, 4.668, 17.437], [7.883, 5.01, 21.208], [4.508, 10.328, 18.541], [9.295, 10.258, 20.724], [1.196, 5.011, 22.73], [5.062, 8.405, 18.492], [9.19, 10.07, 18.521], [1.196, 1.509, 22.736], [6.452, 8.512, 22.734], [6.769, 10.259, 20.916], [5.295, 3.26, 22.306], [4.087, 5.521, 15.621], [4.201, 1.347, 14.895], [6.771, 6.761, 20.922], [5.303, 10.258, 22.307], [1.519, 10.26, 20.92], [4.045, 10.257, 20.725], [0.541, 2.852, 17.787], [9.296, 6.762, 20.722], [3.033, 3.113, 17.24], [2.638, 8.511, 21.208], [2.632, 1.511, 21.209], [2.778, 1.141, 19.109], [2.885, 4.959, 19.121], [1.522, 6.762, 20.914], [0.822, 10.068, 15.907], [0.046, 3.259, 22.309], [0.619, 0.173, 18.369], [7.887, 8.51, 21.21], [1.202, 8.509, 22.731], [2.489, 8.877, 19.071], [1.498, 4.71, 11.949], [8.834, 6.378, 16.65], [9.8, 10.251, 15.601], [6.536, 1.178, 11.462], [0.995, 8.716, 13.917], [1.632, 1.883, 15.145], [5.072, 4.473, 15.202], [8.747, 5.358, 12.701], [8.383, 3.168, 16.747], [3.3, 6.76, 15.71], [5.477, 0.427, 12.325], [1.771, 10.321, 19.317], [5.92, 3.397, 16.059], [9.548, 9.846, 14.154], [2.689, 2.669, 12.91], [2.561, 6.739, 17.237], [7.603, 3.674, 14.716]]}, "structure_after_r2SCAN": {"cell_angstrom": [10.5, 10.5, 28.0], "elements": "Si O Si O O O O O O Si O O Si O O O Si O O O Si O O O Si O O O O O Si O Si Si Si Si Si Si O O O O O Si Si O O O Si O O Si O Si Si O O Si O Si O O O O Si O O O O O Si O O Hf O O O O O O O O Hf Hf O Hf O O Hf O O O O O O O O O Hf Hf Hf Hf Hf Hf Hf O Hf O O O O O Hf Hf Hf Hf O O O Hf O O O Hf O O O Hf O O O O O Hf Hf O O O O Hf O Hf O O O O Be Be Sc O Be Be O Be O Be O O O O Sc", "tags": "00101001100001000111111100000101000011100011011011010110011001000110111021122122111211212121211222121211122111121121221122221122221212211212122111111111111111111", "positions_angstrom": [[4.132, 8.754, 5.966], [2.688, 8.373, 5.264], [10.261, 6.04, 15.33], [7.721, 10.191, 6.327], [8.127, 8.789, 12.157], [3.812, 10.216, 6.574], [1.936, 1.716, 6.085], [4.017, 2.995, 10.189], [3.998, 8.75, 12.272], [5.612, 3.394, 6.678], [0.353, 2.418, 8.174], [10.269, 0.332, 6.68], [8.254, 7.881, 8.502], [9.267, 2.946, 10.331], [8.756, 3.938, 7.937], [3.432, 5.638, 8.384], [9.342, 2.672, 8.768], [1.646, 2.289, 10.544], [4.623, 6.19, 12.176], [6.403, 1.887, 10.217], [4.494, 7.561, 11.296], [6.018, 4.35, 10.993], [8.31, 3.748, 12.687], [1.307, 6.365, 9.915], [0.407, 1.832, 6.636], [3.043, 1.366, 8.354], [9.001, 9.326, 8.484], [4.945, 4.82, 6.255], [0.233, 7.231, 5.586], [8.14, 1.226, 12.047], [9.237, 6.753, 6.024], [3.56, 7.649, 9.994], [8.638, 3.799, 6.31], [2.546, 6.866, 9.009], [3.883, 5.871, 6.829], [1.753, 7.31, 6.112], [0.838, 6.149, 11.465], [9.08, 2.581, 11.881], [3.474, 0.399, 10.682], [9.83, 2.774, 5.809], [2.514, 5.866, 5.934], [5.71, 3.415, 8.282], [10.58, 2.49, 12.528], [2.995, 1.656, 14.03], [7.04, 8.724, 6.108], [6.006, 4.56, 13.877], [1.352, 7.438, 12.328], [8.46, 1.379, 8.29], [5.589, 3.198, 9.886], [0.558, 7.427, 15.022], [4.424, 7.41, 6.854], [7.474, 7.582, 11.357], [5.634, 8.903, 5.304], [5.94, 5.226, 12.358], [1.491, 3.116, 11.938], [9.16, 6.843, 7.647], [8.917, 5.226, 5.596], [3.032, 1.766, 9.898], [8.182, 7.263, 9.958], [3.354, 1.25, 6.786], [6.888, 8.104, 7.63], [9.783, 5.93, 11.684], [7.098, 3.296, 6.013], [4.581, 2.198, 6.274], [8.854, 0.055, 7.44], [2.959, 0.142, 13.288], [9.223, 5.341, 14.282], [1.863, 7.658, 7.731], [7.301, 6.208, 12.308], [5.982, 7.969, 10.861], [4.08, 10.344, 12.046], [8.114, 7.74, 5.361], [9.8, 1.56, 22.556], [7.939, 10.234, 13.507], [8.557, 5.042, 19.019], [6.991, 1.558, 22.606], [9.801, 5.062, 22.554], [8.544, 8.543, 18.982], [2.061, 3.309, 20.795], [4.556, 8.558, 22.557], [3.564, 8.33, 15.316], [7.689, 1.59, 14.787], [2.241, 1.552, 16.991], [0.595, 10.307, 22.183], [10.867, 8.301, 17.981], [5.087, 3.498, 18.26], [4.551, 1.565, 22.552], [6.01, 5.211, 18.527], [8.428, 1.559, 21.083], [6.503, 9.29, 14.427], [4.592, 6.808, 20.597], [3.556, 10.36, 16.874], [9.807, 8.56, 22.557], [6.022, 1.725, 18.484], [0.981, 5.03, 15.736], [4.548, 5.062, 22.558], [6.99, 5.058, 22.608], [4.586, 3.316, 20.597], [7.484, 1.546, 16.831], [5.845, 6.809, 22.183], [4.864, 9.998, 15.154], [3.18, 5.06, 21.081], [9.684, 3.488, 18.412], [9.556, 6.764, 18.442], [4.731, 6.625, 18.418], [7.311, 3.309, 20.794], [0.598, 6.809, 22.179], [9.118, 0.099, 16.603], [6.086, 10.511, 16.692], [8.797, 1.524, 18.81], [0.512, 5.267, 18.514], [9.837, 3.308, 20.6], [2.092, 8.74, 17.001], [2.04, 4.761, 17.371], [8.428, 5.059, 21.083], [4.948, 10.334, 18.431], [9.84, 10.308, 20.599], [1.741, 5.06, 22.604], [5.514, 8.428, 18.353], [9.737, 10.069, 18.435], [1.741, 1.558, 22.61], [6.997, 8.56, 22.609], [7.314, 10.308, 20.791], [5.84, 3.309, 22.181], [4.709, 5.747, 16.086], [4.418, 1.459, 14.766], [7.316, 6.81, 20.796], [5.848, 10.307, 22.181], [2.064, 10.31, 20.795], [4.591, 10.306, 20.6], [0.991, 2.915, 17.743], [9.841, 6.81, 20.597], [3.458, 3.188, 17.074], [3.183, 8.56, 21.083], [3.177, 1.56, 21.084], [3.271, 1.199, 19.003], [3.448, 4.993, 18.953], [2.067, 6.811, 20.789], [1.16, 9.935, 15.705], [0.591, 3.308, 22.183], [1.157, 0.19, 18.211], [8.432, 8.559, 21.084], [1.747, 8.558, 22.606], [3.017, 8.994, 18.951], [1.541, 4.711, 11.888], [9.264, 6.355, 16.577], [10.169, 10.231, 15.481], [6.632, 1.157, 11.451], [1.126, 8.744, 13.733], [1.831, 1.895, 15.098], [5.463, 4.585, 15.412], [8.867, 5.332, 12.713], [8.75, 3.197, 16.666], [3.741, 6.885, 15.821], [5.59, 0.383, 12.32], [2.295, 10.4, 19.206], [6.163, 3.461, 16.313], [9.815, 9.884, 14.036], [2.794, 2.725, 12.855], [2.836, 6.812, 17.188], [7.873, 3.643, 14.744]]}, "run_times": ["melt and quench of 2 cells with the learned potential PET-MAD, 64 runs (161 atoms): 1,920 to 4,810 s each on 4 vCPUs (AMD EPYC, Intel Xeon).", "r²SCAN relaxation, 128 runs (161 atoms): 111 to 1,269 s each on 16 vCPUs (AMD EPYC, Intel Xeon).", "HSE06 single point, 4 runs (161 atoms): 605 to 812 s each on 16 vCPUs (AMD EPYC, Intel Xeon)."]}